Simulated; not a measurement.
{"formula": "La2AgAl3", "space_group": "P6_3/mmc", "property": "Bader charges", "method": {"name": "r²SCAN, with Bader's analysis of the density", "program": "our DFT code", "known_error": "In our tests on over 100 crystals, our DFT code's and VASP's mean charges of an element differed by 0.01 e in the median, and by about 0.3 e at most, in perchlorates, where our DFT code's match a calculation with all the electrons."}, "notes": ["A Bader charge is not an oxidation state: in a salt it's usually smaller, and in an alloy it also counts how the atoms share the space.", "Our own script averages the atoms' charges, and gives any maximum of the density on a bond between two like atoms of a non-metal or metalloid to those atoms.", "Electrons between the atoms, as in an electride, count as an atom's unless the density has a maximum there."], "structure": {"cell": {"a": 5.849, "c": 9.058}, "sites": [["La", "4f", "1/3", "2/3", 0.0795], ["Ag", "2a", 0, 0, 0], ["Al", "6h", 0.8314, 0.6628, 0.25]], "relaxed_in": "r²SCAN", "starting_structure": "a calculated one from the Alexandria database"}, "values": {"mean_charges_e": {"La": 1.07, "Ag": -1.24, "Al": -0.3}, "mean_basin_volumes_Å3": {"La": 23.6, "Ag": 25.5, "Al": 20.5}}, "ground_state": {"method": "r²SCAN", "program": "our DFT code", "energy_above_hull_meV_per_atom": 11, "magnetic_order": "none"}, "run_times": {"this_property": ["Our DFT code, r²SCAN single point with Bader charges (12 atoms, 486 k-points): 37 s on 4 vCPUs (AMD EPYC)."]}}